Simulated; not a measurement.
{"title": "Infrared bands before and after a step. SiH₄(g) → SiH₃* + H*, at two bonded surface atoms (bare Ge and bare Ge) on otherwise H-covered Ge(110)", "sort": "dissociative adsorption", "process": "epitaxy on Ge from the vapour, or its doping, pretreatment or contamination", "equation": "SiH₄(g) → SiH₃* + H*", "surface": "H-covered Ge(110): unreconstructed. Each dangling bond bears H, except at the reacting site. The site is two bonded surface atoms (Ge and Ge), which are bare. What it costs to uncover a site isn't counted. In the equation, * marks a group on the surface.", "molecules": ["silane"], "series": [{"series": "dissociative adsorption, as the crystal changes (reaction: SiH₄(g) → SiH₃* + H*; face: (110); cover of the other sites: H; site: two bonded surface atoms)", "what_changes": "the crystal", "here": "Ge, at two bonded surface atoms (bare Ge and bare Ge)"}, {"series": "dissociative adsorption, as the face changes (reaction: SiH₄(g) → SiH₃* + H*; crystal: Ge; cover of the other sites: H)", "what_changes": "the face", "here": "(110), at two bonded surface atoms (bare Ge and bare Ge)"}, {"series": "dissociative adsorption, as the reaction changes (crystal: Ge; face: (110); cover of the other sites: H; at two bonded surface atoms (bare Ge and bare Ge))", "what_changes": "the reaction", "here": "SiH₄(g) → SiH₃* + H*"}], "method": {"structures": "The slab has 5 atomic layers, and was built at the bulk's r²SCAN+rVV10 lattice constants. Its lowest layer is held, as is the underside's ending of H. The top's reconstruction and cover were chosen, and weren't tested against others. A learned potential (or in a few steps a rule) proposed the step's product, and r²SCAN+rVV10 in our DFT code relaxed it and the surface before the step. Lower forms may exist. The periodic cell is 12.00 by 11.31 Å at 90°, with about 10 Å of vacuum along z. For this record each method relaxed all but the 24 held atoms again, in that same cell, by our quasi-Newton optimiser on VASP's forces, to 0.015 eV/Å unless a doubt says otherwise.", "dft": "Plane-wave PAW DFT in VASP 6.6.1, with a cutoff of 520 eV, a 2×2 mesh of k-points shifted from Γ by 0.5 and 0.5 of a step, Gaussian smearing of 0.02 eV, a dipole correction, and no spin unless a note says so. The slab's Ge has no semicore shells, but for some or all of the atoms that move. A value is r²SCAN+rVV10's unless it names another method.", "vibrations": "Each method's force constants are from central differences of its forces, at ±0.03 Å, or ±0.015 Å for an H on C, N, O, F or another H. Only the atoms whose positions are listed move: the added and the reacting groups, some other groups whose bond to H the step stretches, shortens or turns, and some of the atoms that hold them. The others are held in place, and atoms that a translation of the slab relates share their constants.", "bands": "A band gathers nearby modes with one assignment, and gives their summed intensity and their mean wavenumber, weighted by the intensities of r²SCAN+rVV10's modes. Another method's modes, and those with every moving H replaced by D, are matched by overlap, and left out where that is poor. Modes under 300 cm⁻¹ aren't given, nor the slab's own, nor most that are dark because like groups move out of phase. A band's coupling is the kinetic energy that the held neighbours would have as free masses, as a share of its own. It's stated from 4%, where the band is less sure, and the band is left out from 8%, or from 30% for a ligand's own motion. Some that are given still lie among the slab's own phonons, and would mix with them.", "assignments": "Our code makes the assignments, by each bond's share of the potential energy and the bends' kinetic energies. Shares are rough for bends, and for bonds in a ring or a bridge, so a name with a share under half is unsure too. “On” lists a group's bonded neighbours, and a dash says nothing of a bond's order. Symmetric and antisymmetric compare a bridge's bonds to like atoms, and otherwise the like bonds of the atom that is named first. A force constant is the Cartesian one between the bond's two atoms, along the bond, and not a valence one.", "intensities": "An intensity is the usual double-harmonic one, per mole of cells, for only the named directions of the field. The normal one is from the slope of the whole cell's dipole, so it includes the slab's screening, and is that for a field in the vacuum. That slope is found from the forces in fields of ±0.1 V/Å. No in-plane one is given for a structure with spin, a gap under 0.5 eV or Born charges that failed our checks, where a band that looks weak may be strong for a field along the surface.", "anharmonicity": "“With anharmonicity” is an estimate for stretches of H, which takes each bond as a Morse oscillator whose exponent is from DFT's forces at ±0.06 Å, with one exponent for all of a carbon's H. It's rough for hydrogen-bonded groups."}, "known_errors": ["Against 31 measured bands of groups on semiconductors, r²SCAN+rVV10's wavenumbers (with anharmonicity for stretches of H, and otherwise harmonic) are a median 0.6% off, or 12 cm⁻¹, with 12 too high. 30 are within 6%, and the worst is 7% off. Of 23 differences of 20 cm⁻¹ or more between like bands, 23 have the right sign, and their median error is 30%. That passed our marks, which were a median of 2.5%, nine in ten within 6%, four signs in five, and differences to 50%.", "Intensities weren't checked on surfaces. In 21 measured bands of 8 small gases, r²SCAN+rVV10's are a median 18% off, and lie between 0.7 and 1.6 times the measured ones, which are themselves unsure by 10 to 20%.", "On 10 structures, letting one more shell of atoms move moved the bands above 1200 cm⁻¹ by a median of under 0.1% (at most 0.9%), and moved or split the lower ones by a median 0.7% (at most 7.4%). The former's intensities of over 10 km/mol changed by a median of under 1% (at most 87%).", "On 10 structures, a cutoff of 800 eV with finer grids (or on a metal a finer k-mesh and semicore shells) moved the bands above 1200 cm⁻¹ by a median 0.4% (at most 0.9%), and moved or split the lower ones by a median 0.2% (at most 2.1%). The former's intensities of over 10 km/mol changed by a median 3% (at most 25%).", "Wavenumbers are unscaled, and are for this one structure at rest, with its periodic images moving in phase. Overtones, Fermi resonances, line widths, temperature, other conformers and sites, and coupling to groups that are held are all left out."], "before_the_step": {"moving_atoms": "GeH", "modes_given": "3 of 6", "bands": [{"assignment": "Ge–H stretch of GeH on three Ge", "at": "Ge5", "modes": 1, "harmonic_per_cm": {"r²SCAN+rVV10": 2020, "rev-vdW-DF2": 1924, "PBEsol": 1958}, "with_anharmonicity_per_cm": 1939, "harmonic_with_D_per_cm": 1438, "bond_Å": {"r²SCAN+rVV10": 1.55, "rev-vdW-DF2": 1.566, "PBEsol": 1.558}, "force_constant_eV_per_Å2": 14.3}, {"assignment": "bend of GeH on three Ge", "at": "Ge5", "modes": 2, "harmonic_per_cm": {"r²SCAN+rVV10": 579, "rev-vdW-DF2": 547, "PBEsol": 546}, "range_per_cm": [566, 580], "harmonic_with_D_per_cm": 413, "normal_intensity_km_per_mol": {"r²SCAN+rVV10": 1.5, "rev-vdW-DF2": 1.6, "PBEsol": 1.2}}], "agreement": "rev-vdW-DF2's wavenumbers lie a mean 5.1% below r²SCAN+rVV10's. PBEsol's wavenumbers lie a mean 4.4% below r²SCAN+rVV10's.", "positions_Å": "Ge5 5.95 4.33 13.97; H76 6.07 3.37 15.19"}, "after_the_step": {"moving_atoms": "Ge₃SiH₅", "modes_given": "15 of 27", "bands": [{"assignment": "antisymmetric Si–H stretch of SiH₃ on Ge", "at": "Si83", "modes": 2, "harmonic_per_cm": {"r²SCAN+rVV10": 2223, "rev-vdW-DF2": 2156, "PBEsol": 2146}, "range_per_cm": [2210, 2233], "with_anharmonicity_per_cm": 2146, "harmonic_with_D_per_cm": 1605, "normal_intensity_km_per_mol": {"r²SCAN+rVV10": 0.0, "rev-vdW-DF2": 0.0, "PBEsol": 2.0}, "bond_Å": {"r²SCAN+rVV10": 1.483, "rev-vdW-DF2": 1.494, "PBEsol": 1.499}, "force_constant_eV_per_Å2": 16.8}, {"assignment": "symmetric Si–H stretch of SiH₃ on Ge", "at": "Si83", "modes": 1, "harmonic_per_cm": {"r²SCAN+rVV10": 2195, "rev-vdW-DF2": 2124, "PBEsol": 2121}, "with_anharmonicity_per_cm": 2117, "harmonic_with_D_per_cm": 1564, "normal_intensity_km_per_mol": {"r²SCAN+rVV10": 32, "rev-vdW-DF2": 31, "PBEsol": 26}, "bond_Å": {"r²SCAN+rVV10": 1.486, "rev-vdW-DF2": 1.497, "PBEsol": 1.501}, "force_constant_eV_per_Å2": 16.6}, {"assignment": "Ge–H stretch of GeH on three Ge", "at": "Ge4 Ge5", "modes": 2, "harmonic_per_cm": {"r²SCAN+rVV10": 2044, "rev-vdW-DF2": 1950, "PBEsol": 1981}, "range_per_cm": [2039, 2046], "with_anharmonicity_per_cm": 1962, "harmonic_with_D_per_cm": 1455, "bond_Å": {"r²SCAN+rVV10": 1.545, "rev-vdW-DF2": 1.56, "PBEsol": 1.553}, "force_constant_eV_per_Å2": 14.7}, {"assignment": "antisymmetric deformation of SiH₃ on Ge", "at": "Si83", "modes": 2, "harmonic_per_cm": {"r²SCAN+rVV10": 934, "rev-vdW-DF2": 902, "PBEsol": 880}, "harmonic_with_D_per_cm": 670}, {"assignment": "umbrella of SiH₃ on Ge", "at": "Si83", "modes": 1, "harmonic_per_cm": {"r²SCAN+rVV10": 853, "rev-vdW-DF2": 823, "PBEsol": 796}, "harmonic_with_D_per_cm": 631}, {"assignment": "bend of GeH on three Ge", "at": "Ge4 Ge5", "modes": 4, "harmonic_per_cm": {"r²SCAN+rVV10": 575, "rev-vdW-DF2": 543, "PBEsol": 542}, "range_per_cm": [568, 578], "harmonic_with_D_per_cm": 413}, {"assignment": "rock of SiH₃ on Ge", "at": "Si83", "modes": 2, "harmonic_per_cm": {"r²SCAN+rVV10": 504, "rev-vdW-DF2": 481, "PBEsol": 471}, "range_per_cm": [503, 511], "harmonic_with_D_per_cm": 375, "normal_intensity_km_per_mol": {"r²SCAN+rVV10": 1.3, "rev-vdW-DF2": 1.3, "PBEsol": 1.3}}, {"assignment": "Ge–Si stretch of SiH₃ on Ge", "at": "Si83", "modes": 1, "harmonic_per_cm": {"r²SCAN+rVV10": 341, "rev-vdW-DF2": 325, "PBEsol": 332}, "harmonic_with_D_per_cm": 328, "normal_intensity_km_per_mol": {"r²SCAN+rVV10": 0.0, "rev-vdW-DF2": 0.0, "PBEsol": 0.0}, "bond_Å": {"r²SCAN+rVV10": 2.389, "rev-vdW-DF2": 2.408, "PBEsol": 2.39}, "force_constant_eV_per_Å2": 8.1}], "agreement": "rev-vdW-DF2's wavenumbers lie a mean 4.1% below r²SCAN+rVV10's, and it agrees on the order of 6 of 6 pairs of bands 20 to 200 cm⁻¹ apart. PBEsol's wavenumbers lie a mean 4.7% below r²SCAN+rVV10's, and it agrees on the order of 6 of 6 pairs of bands 20 to 200 cm⁻¹ apart.", "positions_Å": "Ge4 2.00 4.24 13.94; Ge5 5.98 4.25 13.96; Ge8 3.98 5.65 14.00; H76 5.98 3.36 15.22; Si83 3.82 6.64 16.17; H84 2.00 3.35 15.20; H85 2.39 6.67 16.57; H86 4.56 5.75 17.10; H87 4.37 8.02 16.28"}, "difference_spectrum": {"about": "r²SCAN+rVV10's harmonic spectrum of the moving groups alone, after the step less before, for a field along the normal, with Gaussian lines 20 cm⁻¹ wide at half height. A band that only shifts makes a loss beside a gain, though one of the two can be too low or too weak to be listed. Gases aren't included. Nor are any groups that were held, whose intensities can change by as much or more, as an adsorbate screens or turns them.", "peaks": [{"per_cm": 2195, "gain": 32, "mostly": "symmetric Si–H stretch of SiH₃ on Ge"}, {"per_cm": 2044, "mostly": "Ge–H stretch of GeH on three Ge"}, {"per_cm": 2019, "mostly": "Ge–H stretch of GeH on three Ge"}], "held_groups": "By PBEsol's forces in fields of ±0.1 V/Å, and with each bond as a local mode, the held bonds' stretches' summed normal intensity goes from 133 to 115 km/mol for 9 Ge–H."}, "run_times": ["r²SCAN+rVV10 relaxation in VASP, after a rough warm-up in PBEsol, 2 runs (82 to 87 atoms): 968 to 1,040 s each on 32 vCPUs (AMD EPYC, Intel Xeon).", "r²SCAN+rVV10 force constants and dipole derivatives by finite differences in VASP, after a rough warm-up in PBEsol, 4 runs (82 to 87 atoms): 3,020 to 8,623 s each on 32 vCPUs (AMD EPYC).", "r²SCAN+rVV10 forces in two fields along the normal in VASP, after a rough warm-up in PBEsol, 2 runs (82 to 87 atoms): 641 to 711 s each on 32 vCPUs (AMD EPYC).", "rev-vdW-DF2 relaxation in VASP, after a rough warm-up in PBEsol, 2 runs (82 to 87 atoms): 1,149 to 1,331 s each on 16 vCPUs (AMD EPYC).", "rev-vdW-DF2 force constants and dipole derivatives by finite differences in VASP, after a rough warm-up in PBEsol, 3 runs (82 to 87 atoms): 1,995 to 6,990 s each on 16 vCPUs (AMD EPYC).", "rev-vdW-DF2 forces in two fields along the normal in VASP, after a rough warm-up in PBEsol, 2 runs (82 to 87 atoms): 548 to 605 s each on 16 vCPUs (AMD EPYC).", "PBEsol relaxation in VASP, after a rough warm-up in PBEsol, 2 runs (82 to 87 atoms): 430 to 777 s each on 16 vCPUs (AMD EPYC).", "PBEsol force constants and dipole derivatives by finite differences in VASP, after a rough warm-up in PBEsol, 3 runs (82 to 87 atoms): 2,015 to 5,873 s each on 16 vCPUs (AMD EPYC, Intel Xeon).", "PBEsol Born charges by perturbation theory in VASP, after a rough warm-up in PBEsol, 2 runs (82 to 87 atoms): 1,736 to 8,399 s each on 16 vCPUs (AMD EPYC).", "PBEsol forces in two fields along the normal in VASP, after a rough warm-up in PBEsol, 2 runs (82 to 87 atoms): 370 to 373 s each on 16 vCPUs (AMD EPYC)."]}